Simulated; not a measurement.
{"formula": "CoFeSb4O12", "space_group": "Cmmm", "property": "relaxed structure and formation energy", "method": {"name": "r²SCAN+U (U = 2.3 eV on Co and 2.5 eV on Fe)", "program": "dft", "known_error": "On oxides and halides with a U in our tests, it missed measured formation enthalpies by 0.03 eV per atom and volumes by 1% on average. Its competing phases and elements may have used one too. Put on one zero, their energies agreed within 0.13 meV per atom in nine of ten, but about one magnetic run in fifty ended in another state."}, "notes": ["A learned potential took the relaxation's first steps, and DFT finished it. No distortion of lower symmetry was looked for, except any that an order of spins or orbitals brings, so the crystal may be unstable against one.", "The values with spin–orbit coupling rest on a further run, with no atom moved and the spins started along c. All the others leave it out.", "The hull is built from a list of measured and predicted phases of these elements, in the same method. Most of those were relaxed by a learned potential and then loosely by DFT, which in a few left the potential's cell as it was.", "The energies of the metals with a U, and of O₂, F₂ and Cl₂, each have a shift that is fitted to measured formation enthalpies.", "A label such as Sb1 counts that element's sites, in the structure's order.", "The formation energy is relative to Co's fitted energy, Fe's fitted energy, rhombohedral Sb and O₂'s fitted energy.", "Our list of phases has no other structure of this formula, so none was compared.", "In our tests on oxides, the gap in r²SCAN with a U missed measured ones by 0.5 eV on average, and was about as often too wide as too narrow.", "r²SCAN+U can choose the wrong magnetic order, or give one to a crystal that really has none."], "caution": "Some of these results are doubtful; see the notes after them.", "values": {"formation_energy_eV_per_atom": -1.657, "energy_above_hull_meV_per_atom": 0, "band_gap_eV": 0.12, "density_g_per_cm3": 6.43, "volume_Å3_per_atom": 11.38, "magnetic_order": "antiferromagnetic", "kind_of_order_is_decided_in_this_method": true, "net_moment_μB_per_formula_unit": 0.0, "formation_energy_with_spin_orbit_eV_per_atom": -1.648, "band_gap_with_spin_orbit_eV": 0.13, "dimensions_of_bonding": 3, "is_polar": false, "nearest_neighbours_Å": {"Sb–O": 1.98, "Co–O": 2.05, "Fe–O": 2.07}, "neighbours": {"Co": "6 O (2 at 2.05 and 4 at 2.09 Å) [CoO₆ octahedron, angles 78 to 102°]", "Fe": "6 O (2 at 2.07 and 4 at 2.10 Å) [FeO₆ octahedron, angles 78 to 102°]", "Sb1 and Sb2": "6 O at 1.98 to 2.01 Å [SbO₆ octahedron, angles 77 to 100°]", "O1": "2 Sb at 2.00 Å and 1 Co at 2.05 Å", "O2": "2 Sb at 2.01 Å and 1 Fe at 2.07 Å", "O3": "2 Sb at 1.98 and 1.99 Å and 1 Co at 2.09 Å", "O4": "2 Sb at 1.98 and 1.99 Å and 1 Fe at 2.10 Å"}, "shortest_distances_of_other_pairs_Å": {"Co–Sb": 3.1, "Fe–Sb": 3.12, "Sb–Sb": 3.13}, "lowest_mixture_of_other_formulas": [{"formula": "CoSb2O6", "space_group": "P4_2/mnm", "share_of_atoms": 0.5, "formation_energy_eV_per_atom": -1.635, "structure_is_from": "the Materials Project"}, {"formula": "FeSb2O6", "space_group": "P4_2/mnm", "share_of_atoms": 0.5, "formation_energy_eV_per_atom": -1.679, "structure_is_from": "the Materials Project"}], "energy_above_that_mixture_meV_per_atom": 0}, "structure": {"cell": {"a": 6.613, "b": 6.622, "c": 9.358}, "sites": [["Co", "2a", 0, 0, 0], ["Fe", "2c", 0.5, 0, 0.5], ["Sb", "4k", 0, 0, 0.3315], ["Sb", "4l", 0, 0.5, 0.167], ["O", "4g", 0.3104, 0, 0], ["O", "4j", 0, 0.188, 0.5], ["O", "8n", 0, 0.1992, 0.1731], ["O", "8o", 0.3003, 0, 0.3251]], "relaxed_in": "r²SCAN+U (U = 2.3 eV on Co and 2.5 eV on Fe)", "before_relaxation": {"source": "a guess, made by putting other elements into another crystal's structure, and relaxing or resizing it with learned potentials", "space_group": "Cmmm", "cell": {"a": 6.609, "b": 6.617, "c": 9.328}, "sites": [["Co", "2a", 0, 0, 0], ["Fe", "2c", 0.5, 0, 0.5], ["Sb", "4k", 0, 0, 0.3316], ["Sb", "4l", 0, 0.5, 0.1672], ["O", "4g", 0.3084, 0, 0], ["O", "4j", 0, 0.19, 0.5], ["O", "8n", 0, 0.1983, 0.1722], ["O", "8o", 0.3022, 0, 0.3287]]}}, "notes_on_the_results": {"notes": ["Through its 6 O, Co shares edges with 2 Sb, and corners with 8 Sb. Through its 6 O, Fe shares edges with 2 Sb, and corners with 8 Sb. Through its 6 O, Sb1 shares edges with 1 Co and 1 Sb, and corners with 4 Fe and 4 Sb (Sb–O–Sb 133°). Through its 6 O, Sb2 shares edges with 1 Fe and 1 Sb, and corners with 4 Co and 4 Sb (Sb–O–Sb 133°).", "The relaxed crystal is itself among the listed phases, one built by analogy with a form of CoFeTa₄O₁₂.", "Occupations of the d shells' natural orbitals, out of 1 for each spin, with U = 2.3 eV on Co and 2.5 eV on Fe: Co, majority 1.00 × 2, 0.99 × 3 and minority 0.99 × 2, 0.12, 0.11, 0.04; Fe, majority 1.00 × 2, 0.99 × 3 and minority 0.96, 0.12, 0.09, 0.03 × 2.", "The electrons with a U may settle in several states, and this is the lowest that a search found in this cell.", "Whether the band gap is direct is left open, since the calculated cell, of 36 atoms, is nearly 6 copies of a smaller one, whose bands it folds together.", "Spin–orbit coupling changes the gap by at most a third, and on average narrows the direct gaps by under a third of the least one, so the bands are taken not to be inverted by it. Its band edges weren't searched for again with spin–orbit coupling, so its gap with that may be too wide."]}, "run_times": {"relaxation_and_ground_state": ["The learned potential PET-OMat, first guess at the structure, which DFT may not use (18 atoms): 21 s on 4 vCPUs (AMD EPYC).", "r²SCAN+U single point, 7 runs: from 16 s (18 atoms, 48 k-points, spin-polarised) to 36 s (36 atoms, 12 k-points, spin-polarised, light settings) on 4 vCPUs (AMD EPYC), summing to 2.8 min.", "r²SCAN+U single point, 10 runs (spin-polarised): from 7 s (18 atoms, 144 k-points, light settings) to 2.0 min (36 atoms, 216 k-points) on 16 vCPUs (AMD EPYC), summing to 5.2 min.", "r²SCAN+U search for the lowest filling of the orbitals, 2 runs (spin-polarised, light settings): 30 s (36 atoms, 6 k-points) and 82 s (18 atoms, 16 k-points) on 4 vCPUs (AMD EPYC).", "r²SCAN+U relaxation (18 atoms, 192 k-points, spin-polarised, 6 steps): 26 s on 16 vCPUs (AMD EPYC).", "r²SCAN+U single point with band energies, 3 runs (36 atoms, spin-polarised): from 35 s (45 k-points, bands at 13 k-points) to 3.5 min (216 k-points, bands at 87 k-points) on 16 vCPUs (AMD EPYC), summing to 6.0 min.", "r²SCAN+U+SOC single point with band energies (36 atoms, 45 k-points, bands at 13 k-points): 8.0 min on 16 vCPUs (AMD EPYC).", "Together these used 5.6 vCPU-hours."]}}